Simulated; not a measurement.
{"material": "amorphous Nb₆₁Si₂₆Zr₁₃ oxide", "nominal_atomic_percent": {"Nb": 18.46, "O": 69.74, "Si": 7.87, "Zr": 3.93}, "how_its_cells_were_made": "The learned potential PET-MAD-S 1.6 cooled 6 melts of about 99 atoms (starting temperature 3500 to 4400 K) at 77 to 97 K/ps, with its pressure corrected to DFT's, to 45% of their starting temperature, and then to 300 K in a few ps. VASP, in r²SCAN+rVV10 without spin, then relaxed each glass's atoms and volume at 0 K. Springs kept the hot anions from pairing. So fast a quench leaves more disorder than a real glass has, and the composition may really crystallise or unmix.", "cell": "Number 5 of 6. One cell's values scatter about the glass's.", "atoms_in_the_cell": {"Nb": 18, "O": 69, "Si": 8, "Zr": 4}, "structure": {"method": "A learned potential's quench, last relaxed in r²SCAN+rVV10 by our DFT code.", "cubic_cell_side_angstrom": 11.699, "positions_angstrom": {"Nb": [[4.75, 5.99, 10.87], [3.39, 11.51, 4.85], [10.02, 9.76, 11.2], [10.47, 9.68, 3.02], [5.77, 4.8, 2.43], [10.21, 4.81, 4.96], [0.59, 4.3, 2.78], [10.62, 8.51, 6.51], [0.88, 1.72, 9.58], [6.1, 2.23, 4.15], [5.8, 9.66, 1.06], [4.63, 8.08, 4.05], [0.17, 5.86, 7.65], [10.86, 1.46, 0.84], [2.47, 8.56, 6.66], [7.67, 4.17, 6.76], [7.32, 8.3, 10.28], [5.53, 7.08, 7.44]], "O": [[6.56, 6.49, 10.83], [4.36, 9.86, 4.62], [10.98, 5.56, 3.34], [9.4, 3.64, 6.41], [11.47, 6.54, 11.09], [8.44, 9.99, 10.28], [1.15, 11.61, 8.95], [6.1, 7.71, 5.44], [7.11, 6.08, 2.16], [10.11, 11.48, 0.2], [7.44, 6.05, 6.99], [1.67, 7.95, 0.65], [6.39, 11.23, 1.39], [2.13, 10.11, 5.81], [7.65, 1.13, 4.16], [10.82, 4.72, 8.64], [11.53, 11.12, 2.81], [5.82, 8.6, 2.73], [4.67, 6.75, 9.12], [0.13, 4.85, 6.11], [3.83, 9.77, 1.04], [11.09, 3.25, 4.16], [11.3, 10.01, 7.47], [6.79, 3.18, 2.62], [8.66, 7.88, 3.3], [9.29, 7.76, 10.62], [10.87, 2.01, 9.05], [9.43, 6.5, 1.18], [8.27, 5.12, 4.71], [0.67, 1.15, 11.41], [8.82, 8.79, 6.23], [3.99, 4.4, 9.94], [1.07, 5.34, 1.27], [2.36, 5.97, 10.83], [1.01, 1.77, 5.81], [4.23, 7.34, 0.42], [1.39, 3.52, 10.32], [3.38, 0.85, 6.41], [6.96, 8.03, 8.51], [10.45, 8.98, 1.23], [9.98, 2.66, 11.54], [4.76, 3.7, 3.88], [8.88, 10.66, 3.28], [1.86, 5.38, 8.41], [3.05, 3.48, 6.11], [0.48, 2.42, 2.12], [4.31, 8.51, 7.25], [4.97, 4.73, 0.79], [3.24, 7.16, 5.34], [0.9, 7.49, 6.48], [11.51, 9.68, 10.09], [2.02, 4.58, 3.8], [9.73, 1.37, 2.47], [6.49, 2.98, 5.86], [9.22, 5.1, 10.71], [7.82, 3.6, 8.54], [4.95, 5.48, 6.67], [2.09, 0.36, 3.76], [10.05, 6.62, 5.71], [10.74, 7.38, 8.08], [5.9, 9.34, 10.81], [3.14, 8.0, 2.8], [11.1, 8.92, 4.61], [4.87, 6.07, 3.61], [10.18, 0.59, 4.89], [4.86, 0.86, 4.08], [1.86, 9.08, 8.45], [7.57, 8.42, 0.85], [2.11, 2.3, 8.22]], "Si": [[8.18, 7.28, 1.87], [1.19, 6.48, 0.14], [9.87, 6.41, 11.33], [2.39, 4.65, 9.78], [0.64, 10.11, 8.73], [3.16, 8.3, 1.22], [2.36, 2.14, 6.64], [9.06, 0.53, 3.71]], "Zr": [[3.66, 5.04, 5.1], [9.55, 3.53, 9.6], [8.07, 7.2, 5.17], [0.16, 1.28, 4.1]]}}, "density": {"method": "The volume that VASP's r²SCAN+rVV10 gave after the learned potential's quench.", "known_error": "It was 4% from the measured density (root mean square) in 45 oxide glasses and dense films.", "caution": "Some of these results are doubtful; see the notes after them.", "g_per_cm3": 3.49, "notes_on_the_results": {"caution": ["In this cell, 7.8% of the volume lies over 2.2 Å from any atom, where another cell of this glass has 1%. Such holes can put the density, the conductivity and the dielectric constants far under a dense film's."]}}, "thermal_conductivity": {"method": "Calculated by the harmonic theory of Allen and Feldman, in r²SCAN+rVV10 without spin, by our plane-wave PAW DFT code. That relaxed the cell's atoms again at its volume, to 0.003 eV/Å, and found its force constants by perturbation theory, at 500 eV and Γ. They were interpolated to 4×4×4 wavevectors, with the long-ranged forces of the Born charges. A mode's diffusivity sums its couplings to the others by the heat flux, and we gave that sum's delta function a Gaussian's standard deviation of 1.2 meV, which is four spacings of the lower half of the modes. The modes have Bose–Einstein statistics, and the structure is frozen at every temperature. Anharmonicity, the long free paths of sound waves, any electrons' heat and a film's interfaces are left out.", "known_error": "It usually reads low, and it failed its check on films. For about 55 bulk oxide glasses at room temperature, it gave a median 0.8 of the measured value, and 0.65 to 1.1 for eight in ten. About a quarter of those were measured as diffusivities, which we multiplied by our own heat capacities. For 19 oxide and nitride films the median was 0.8 too, but that range was 0.5 to 1.6, and it predicted the changes between one laboratory's films no better than assuming none. In–Zn and In–Ga–Zn oxides read 0.45 to 0.75, and no oxide of Hf or Zr could be checked. Other temperatures are nearly unchecked, and the cold values can be much lower still, as Si₃N₄'s was at 100 K.", "at_300_k_w_per_m_k": 0.619, "along_x_y_and_z_at_300_k_w_per_m_k": [0.617, 0.577, 0.663], "by_temperature_w_per_m_k": {"100 K": 0.32, "150 K": 0.431, "200 K": 0.511, "250 K": 0.572, "300 K": 0.619, "400 K": 0.683, "500 K": 0.721, "600 K": 0.746}}, "dielectric_response": {"method": "Perturbation theory in r²SCAN+rVV10 by our DFT code, on a shifted 2×2×2 mesh, with the ions' part from the harmonic modes at Γ. One soft mode can dominate that part in a cell.", "known_error": "These weren't themselves checked against measurements. In 356 oxide cells both constants were a median 2% above those of a method in VASP, whose static constant erred by about 25% against measured oxides. That one was 1.6 to 1.8 times too high for five of nine films with much La or Zr, and only 0.4 to 0.6 of the four highest measured constants, those of Nb₂O₅, SrTa₂O₆, LaLuO₃ and a bismuth borate.", "electronic_dielectric_constant": 3.43, "static_dielectric_constant": 13.3, "mean_born_charges_e": {"Nb": 5.6, "O": -2.2, "Si": 3.85, "Zr": 5.07}}, "run_times": ["r²SCAN+rVV10 relaxation, perturbation theory with a field and Allen–Feldman sums in our DFT code (99 atoms): 971 s on 16 vCPUs (AMD EPYC)."]}